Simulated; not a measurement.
{"formula": "CoSb2O4", "space_group": "P4_2/m", "property": "lattice thermal conductivity", "of": {"temperature_K": 600}, "method": {"name": "the phonons' Boltzmann equation with three-phonon, four-phonon and isotope scattering but none by spins, and wave-like tunnelling between branches, on forces from r²SCAN+U", "program": "The DFT code, phono3py 4.13 and FourPhonon 1.3, with our own scripts for the force constants", "known_error": "In our test of r²SCAN near 300 K on 7 crystals with such strongly damped phonons, it was typically a factor of 1.4 from the measured value, and mostly too low. None of those was a metal or a magnet, or held hydrogen."}, "notes": ["The crystal is taken as perfectly ordered, and any mixing of its elements on one kind of site, as in a solid solution, would usually lower the conductivity, and greatly if their masses differ widely.", "The conductivity is a mean over directions, for the perfect lattice as it is at 0 K, whether or not that survives to this temperature.", "The force constants were fitted to the forces in 50 randomly displaced supercells, with Born charges found by perturbation theory with PBEsol+U, on the crystal as relaxed in that, with a U of 3.32 eV on Co.", "The forces are those of the antiferromagnetic state that was calculated, at 0 K. Heat that the spins carry is left out, and so is their scattering of phonons. That scattering would lower the lattice's part, above all where the spins are disordered. In our test at 300 K, MnF₂, MnO and MnTe, and NiO and Fe₂O₃ with a U, came out at 0.7 to 1.4 times their measured conductivities, but Cr₂O₃ at 3.4 times.", "The strongest bonds set the cubic forces' share, which says little of a loosely held atom.", "The carriers' medians are weighted by the heat that each mode carries, and that of the free path needn't be the product of the other two. These medians follow whichever modes still carry the heat, so more scattering can raise them.", "Branches are counted from the lowest at each wavevector.", "The phonons' mesh has 225 wavevectors, and a listed mode's share of the heat is that of all its equivalent wavevectors together. The modes nearest Γ also stand for the longer waves that the mesh misses, so their shares, and those of the lowest frequencies, depend on the mesh. The four-phonon rates are sampled at random, so the lifetime and share of a mode that is scattered mostly that way can be far off.", "Tunnelling between branches is in the conductivity, and is left out of the shares of the heat and of the medians.", "The grains' walls are taken to scatter every phonon. The values by axis within one grain have the bulk crystal's tunnelling.", "An element's sites are numbered in the order in which the structure lists them.", "The heat capacity and the diffusivity too are the vibrations' alone.", "Wavevectors q are in the reciprocal axes of the conventional cell.", "The values leave out spin–orbit coupling.", "The remaining notes are on the crystal's structure and ground state.", "In our tests on oxides, the gap in r²SCAN with a U missed measured ones by 0.5 eV on average, and was about as often too wide as too narrow.", "r²SCAN+U can choose the wrong magnetic order, or give one to a crystal that really has none.", "With a U, an order of the d orbitals can distort a crystal far more than it really does."], "caution": "Some of these results are doubtful; see the notes after them.", "structure": {"cell": {"a": 8.542, "c": 5.962}, "sites": [["Co", "4i", 0, 0.5, 0.246], ["Sb", "4j", 0.165, 0.1722, 0], ["Sb", "4j", 0.3348, 0.6784, 0], ["O", "4j", 0.1384, 0.3985, 0], ["O", "4j", 0.3616, 0.904, 0], ["O", "8k", 0.1771, 0.6799, 0.2483]], "relaxed_in": "r²SCAN+U (U = 2.3 eV on Co)", "starting_structure": "a calculated one from the Materials Project"}, "values": {"conductivity_W_per_m_K": 1.4, "conductivity_by_axis_W_per_m_K": {"a": 1.3, "b": 1.3, "c": 1.6}, "isotopically_pure_conductivity_W_per_m_K": 1.4, "conductivity_in_100_nm_grains_W_per_m_K": 1.3, "conductivity_by_axis_within_one_100_nm_grain_W_per_m_K": {"a": 1.2, "b": 1.2, "c": 1.5}, "frequency_below_which_heat_is_carried_in_100_nm_grains_cm-1": {"50%": 52, "90%": 325}, "percent_of_heat_by_the_lowest_three_branches_in_100_nm_grains": 51, "lattice_thermal_diffusivity_mm2_per_s": 0.55, "isochoric_heat_capacity_MJ_per_m3_K": 2.5, "heat_carriers": {"median_free_path_nm": 4.8, "median_speed_km_per_s": 1.8, "median_lifetime_ps": 2.8, "percent_of_heat_capacity_that_carries_half_the_heat": 1.5}, "frequency_below_which_heat_is_carried_cm-1": {"50%": 44, "90%": 276}, "percent_of_heat_by_frequency_cm-1": {"0 to 50": 55, "50 to 100": 15, "100 to 150": 8, "150 to 200": 8, "200 to 250": 3, "250 to 300": 2, "300 to 350": 2, "350 to 400": 2, "400 to 450": 1, "over 450": 4}, "percent_of_heat_by_branch": {"1": 21, "2": 16, "3": 19, "4": 3, "5": 1, "6": 1, "7 to 84": 40}, "modes_that_carry_the_most_heat": [{"branch": 3, "at": "q = (1/5, 0, 0)", "equivalent_wavevectors": 4, "frequency_cm-1": 27, "speed_km_per_s": 3.3, "lifetime_ps": 12, "percent_of_heat": 5.0}, {"branch": 3, "at": "q = (0, 0, 1/9)", "equivalent_wavevectors": 2, "frequency_cm-1": 29, "speed_km_per_s": 4.4, "lifetime_ps": 19, "percent_of_heat": 4.9}, {"branch": 1, "at": "q = (1/5, 0, 1/9)", "equivalent_wavevectors": 8, "frequency_cm-1": 21, "speed_km_per_s": 2.1, "lifetime_ps": 16, "percent_of_heat": 4.1}, {"branch": 2, "at": "q = (1/5, 0, 0)", "equivalent_wavevectors": 4, "frequency_cm-1": 20, "speed_km_per_s": 2.5, "lifetime_ps": 14, "percent_of_heat": 3.2}, {"branch": 3, "at": "q = (1/5, 0, 1/9)", "equivalent_wavevectors": 8, "frequency_cm-1": 37, "speed_km_per_s": 3.2, "lifetime_ps": 4.5, "percent_of_heat": 2.8}, {"branch": 2, "at": "q = (1/5, 1/5, 1/9)", "equivalent_wavevectors": 8, "frequency_cm-1": 30, "speed_km_per_s": 2.3, "lifetime_ps": 7.2, "percent_of_heat": 2.1}, {"branch": 1, "at": "q = (1/5, 1/5, 1/9)", "equivalent_wavevectors": 8, "frequency_cm-1": 16, "speed_km_per_s": 1.6, "lifetime_ps": 14, "percent_of_heat": 2.0}, {"branch": 1, "at": "q = (1/5, 0, 0)", "equivalent_wavevectors": 4, "frequency_cm-1": 15, "speed_km_per_s": 1.9, "lifetime_ps": 14, "percent_of_heat": 2.0}], "heat_capacity_weighted_anharmonic_linewidth_percent_of_frequency": 6.2, "cubic_forces_at_classical_thermal_displacements_percent_of_harmonic": 23, "four_phonon_percent_of_heat_carrying_phonons_scattering": 33, "tunnelling_percent_of_conductivity": 35}, "ground_state": {"method": "r²SCAN+U", "program": "dft", "energy_above_hull_meV_per_atom": 0, "magnetic_order": "antiferromagnetic"}, "notes_on_the_results": {"notes": ["The conductivity would be 42% higher without four-phonon scattering, and unchanged in the relaxation-time approximation.", "Our own correction for the longest sound waves, which phono3py's mesh samples poorly, gives 8% of the conductivity.", "Tunnelling isn't calculated again for the mean values without four-phonon scattering, with one isotope of each element and in grains, but is held at 0.48 W/(m K).", "By the fitted force constants, the lowest optical mode at Γ is 53 cm⁻¹, moving the atoms mostly along c, with 87% of its kinetic energy on Sb (44% on Sb2 and 42% on Sb1) and 12% on O (11% on O3); and the lowest mode of the waves that double the cell, at M, is 21 cm⁻¹, moving the atoms mostly perpendicular to c, with 61% of its kinetic energy on Sb (57% on Sb1), 23% on Co and 17% on O. Under 40 cm⁻¹ the fit can be off by tens of cm⁻¹, and can hide a weak instability.", "At 600 K its phonons are strongly damped. Heat then also shifts their frequencies, which is left out, and can change the value by a third or more.", "A separate calculation of its harmonic spectrum, by frozen waves, found no imaginary mode at its own wavevectors.", "The remaining notes are on the crystal's structure and ground state.", "The crystal's structure is within 0.1 Å of space group P4_2/mbc.", "The crystal's relaxation began in space group P4_2/mbc with 28 atoms in the primitive cell, and didn't keep that symmetry."]}, "run_times": {"this_property": ["Drawing of randomly displaced supercells: 2 s on 4 vCPUs (AMD EPYC).", "r²SCAN+U single point, 54 runs (spin-polarised): from 33 s (84 atoms, 2 k-points) to 10 min (140 atoms, 4 k-points) on 16 vCPUs (AMD EPYC), summing to 2.0 h.", "PBEsol+U single point, 2 runs (28 atoms, 24 k-points, spin-polarised): 29 to 38 s each on 4 vCPUs (AMD EPYC).", "PBEsol+U search for the lowest filling of the orbitals (28 atoms, 8 k-points, spin-polarised, light settings): 82 s on 4 vCPUs (AMD EPYC).", "PBEsol+U relaxation, 2 runs (28 atoms, spin-polarised): 36 s (24 k-points, 8 steps) and 45 s (128 k-points, 2 steps) on 16 vCPUs (AMD EPYC).", "PBEsol+U single point with band energies, 3 runs (28 atoms, 128 k-points, spin-polarised): from 38 s (bands at 40 k-points) to 46 s (bands at 46 k-points) on 16 vCPUs (AMD EPYC), summing to 2.1 min.", "PBEsol+U DFPT permittivity and Born charges with their ground state (28 atoms, 54 k-points, 96-point k-mesh for the field's response in a reduced basis, spin-polarised): 32 min on 16 vCPUs (Intel Xeon).", "phono3py and FourPhonon, phonon Boltzmann transport with three-phonon scattering and randomly sampled four-phonon processes, after a fit of force constants to given forces (28 atoms, 225 three-phonon q-points): 4.7 min on 16 vCPUs (AMD EPYC).", "Together these used 43 vCPU-hours."]}}